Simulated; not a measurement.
{"formula": "GdFe3(BO3)4", "space_group": "R32", "property": "the elastic constants, and the bulk, shear and Young's moduli", "method": {"name": "small strains, starting from the crystal as relaxed in optB86b-vdW", "program": "VASP 6.6.1", "run_in": "optB86b-vdW", "as_run": ["VASP strained the relaxed crystal, in optB86b-vdW."], "by_quantity": ["bulk modulus: optB86b-vdW, Hill's mean"], "in_general": "The cell is strained slightly along each independent direction, its atoms are relaxed, and the elastic constants are read from the stresses, in the ground state's own method and magnetic order. The moduli are Hill's means for a dense polycrystal at 0 K. They say how a perfect crystal gives at first, and nothing of when it yields or breaks. Our DFT code, VASP or ABINIT gives the forces and stresses, and our own scripts fit the constants to them. Outside our DFT code they also relax the atoms, and they correct VASP's stress for its cutoff."}, "notes": ["VASP strained the relaxed crystal, in optB86b-vdW."], "caution": "Some of these results are doubtful; see the notes after them.", "structure": {"cell": {"a": 9.606, "c": 7.578}, "sites": [["Gd", "3a", 0, 0, 0], ["Fe", "9d", 0.5485, 0, 0], ["B", "3b", 0, 0, 0.5], ["B", "9e", 0.4492, 0, 0.5], ["O", "9e", 0.5929, 0, 0.5], ["O", "9e", 0.8559, 0, 0.5], ["O", "18f", 0.0239, 0.2108, 0.1825]], "relaxed_in": "optB86b-vdW", "starting_structure": "a measured one from the Crystallography Open Database"}, "values": {"bulk_modulus_in_GPa": 166, "shear_modulus_in_GPa": 47, "Young's_modulus_in_GPa": 129}, "notes_on_the_results": {"notes": ["Elastic constants in GPa (atoms relaxed under strains of about 1%, x along a and y in the plane of a and b): C₁₁ = 298, C₁₂ = 181, C₁₃ = 103, C₃₃ = 194, C₄₄ = 41.0, C₁₄ = 25.6.", "A polycrystal, by Hill's mean: bulk modulus 166 GPa, shear modulus 46.9 GPa, Young's modulus 129 GPa, Poisson's ratio 0.37. The crystal is so anisotropic that the mean is only a rough guide, since Reuss's and Voigt's bounds put the shear modulus between 38.9 and 55.0 GPa."]}, "run_times": {"this_calculation": ["The learned potential PET-OMat, finite-difference Hessian to precondition DFT's relaxation, 5 runs (40 atoms): 10 to 15 s each on 4 vCPUs (Intel Xeon), summing to 66 s.", "VASP, optB86b-vdW relaxation in a fixed cell for the elastic constants, 5 runs (40 atoms, 50 k-points, spin-polarised): from 46 min (3 steps) to 3.2 h (6 steps) on 32 vCPUs, summing to 8.5 h.", "Together these used 272 vCPU-hours."]}}